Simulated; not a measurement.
{"formula": "RbNaPbF6", "space_group": "P312", "property": "effective masses", "method": {"name": "r²SCAN without spin–orbit coupling or phonons, as the bare bands' conductivity masses, averaged over each edge's carriers at 300 K", "program": "The DFT code and BoltzTraP2 26.3.1", "known_error": "We have no test on bands as narrow as its holes', whose masses depend strongly on the functional, and whose real carriers often hop as small polarons, while in our tests the electrons' masses of 12 semiconductors were 8% off HSE06's."}, "notes": ["A carrier's mass is the harmonic mean over directions.", "The distance to the next band is the least at one k-point, among the states within 0.1 eV of the edge.", "Coordinates of k are in the reciprocal axes of the conventional cell.", "The remaining notes are on the crystal's structure and ground state.", "The gap of a halide in r²SCAN is typically 25 to 35% too narrow, by our tests."], "structure": {"cell": {"a": 5.888, "c": 5.86}, "sites": [["Rb", "1a", 0, 0, 0], ["Na", "1d", "1/3", "2/3", 0.5], ["Pb", "1f", "2/3", "1/3", 0.5], ["F", "6l", 0.3877, 0.0281, 0.6979]], "relaxed_in": "r²SCAN", "starting_structure": "a calculated one from the Alexandria database"}, "values": {"electron_mass_mₑ": 1.3, "electron_masses_by_direction_mₑ": {"in the ab plane": 1.3, "along c": 1.5}, "electron_density_of_states_mass_mₑ": 1.3, "effective_density_of_conduction_states_at_300_K_per_cm3": 3.6e+19, "conduction_bottom_at": "Γ", "distance_to_the_next_conduction_band_eV": 4.7, "hole_mass_mₑ": 25, "hole_masses_by_direction_mₑ": {"in the ab plane": 44, "along c": 14}, "hole_density_of_states_mass_mₑ": 33, "effective_density_of_valence_states_at_300_K_per_cm3": 4.7e+21, "valence_top_at": "near k = (0.15, 0.15, 0.09)", "distance_to_the_next_valence_band_eV": 0.0}, "ground_state": {"method": "r²SCAN", "program": "dft", "energy_above_hull_meV_per_atom": 20, "magnetic_order": "none"}, "run_times": {"this_property": ["r²SCAN single point with band energies, 4 runs (9 atoms, 4×4×4 k-mesh): from 9 s (bands at 1 k-point) to 19 s (bands at 128 k-points) on 4 vCPUs (Intel Xeon), summing to 57 s.", "r²SCAN single point with band energies, 2 runs (9 atoms, 4×4×4 k-mesh, bands at 320 k-points): 9 to 16 s each on 16 vCPUs (Intel Xeon).", "BoltzTraP2, band interpolation and Boltzmann transport (9 atoms, 11 bands, 146 irreducible k-points): 5 s on 4 vCPUs (AMD EPYC).", "Together these used 11 vCPU-minutes."]}}